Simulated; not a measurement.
{"formula": "MgZnNiF6", "space_group": "P-31c", "property": "band gap and magnetic moments under pressure", "method": {"name": "r²SCAN+U (U = 2.4 eV on Ni), from cells of slightly less and more volume with the shape and atoms relaxed, at 0 K", "program": "dft", "known_error": "In our tests of r²SCAN on nine mostly stiff crystals without moments, the gap's dE/d ln V was on average 1.0 eV from the measured one and its dE/dP 7 meV per GPa, though a soft crystal's error per GPa can be many times that, and those tests say nothing of a magnet's slopes."}, "notes": ["The remaining notes are on the crystal's structure and ground state.", "In our tests on five chlorides and bromides, the gap in r²SCAN with a U was up to 1.5 eV too narrow. We have tested no fluoride, whose gap may be several eV too narrow.", "r²SCAN+U can choose the wrong magnetic order, or give one to a crystal that really has none."], "values": {"gap_slope_with_pressure_meV_per_GPa": 13.3, "gap_slope_with_log_volume_eV": -1.46, "least_direct_gap_slope_with_log_volume_eV": -1.41, "log_moment_slope_with_log_volume": -0.02, "hydrostatic_bulk_modulus_GPa": 110}, "structure": {"cell": {"a": 5.09, "c": 8.765}, "sites": [["Mg", "2c", "1/3", "2/3", 0.25], ["Zn", "2d", "2/3", "1/3", 0.25], ["Ni", "2b", 0, 0, 0], ["F", "12i", 0.0068, 0.3361, 0.1286]], "relaxed_in": "r²SCAN+U (U = 2.4 eV on Ni)", "starting_structure": "a calculated one from the Alexandria database"}, "ground_state": {"method": "r²SCAN+U", "program": "dft", "energy_above_hull_meV_per_atom": 41, "band_gap_eV": 5.33, "magnetic_order": "antiferromagnetic"}, "notes_on_the_results": {"notes": ["With 2% less and more volume (steps of 0.02 in ln V), and the shape and atoms relaxed, in the same magnetic order, the pressure changes by +2.29 and −2.10 GPa, which is a bulk modulus of 110 GPa. Each 1% of volume changes a by 0.24% and c by 0.52%.", "The r²SCAN+U gap changes by +28 meV when squeezed and by −30 meV when stretched, so dE/d ln V is −1.46 eV and dE/dP is 13.3 meV per GPa.", "The least direct gap changes by +27 meV when squeezed and by −29 meV when stretched, so its dE/d ln V is −1.41 eV and its dE/dP is 12.8 meV per GPa.", "The integral of the spin density's size, which is 0.23 μB per atom, changes by +0.03% when squeezed and by −0.03% when stretched, so d ln m/d ln V is −0.02."]}, "run_times": {"this_property": ["r²SCAN+U relaxation in a fixed cell, 5 runs (18 atoms, 320 k-points, spin-polarised): from 20 s to 49 s (both of those: 1 step) on 16 vCPUs, summing to 2.8 min.", "r²SCAN+U single point with band energies, 3 runs (18 atoms, 320 k-points, bands at 33 k-points, spin-polarised): 16 to 22 s each on 16 vCPUs (AMD EPYC), summing to 57 s.", "Together these used 59 vCPU-minutes."]}}